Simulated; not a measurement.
{"material": "amorphous Si₇₆Ca₂₄ oxynitride with 52% N", "nominal_atomic_percent": {"Ca": 10.01, "N": 30.3, "O": 27.97, "Si": 31.71}, "how_its_cells_were_made": "The learned potential PET-MAD-S 1.6 cooled 6 melts of about 99 atoms (starting temperature 3800 to 4300 K) at 83 to 94 K/ps, with its pressure corrected to DFT's, to 45% of their starting temperature, and then to 300 K in a few ps. VASP, in r²SCAN+rVV10 without spin, then relaxed each glass's atoms and volume at 0 K. Springs kept the hot anions from pairing. So fast a quench leaves more disorder than a real glass has, and the composition may really crystallise or unmix.", "cell": "Number 3 of 6. One cell's values scatter about the glass's.", "atoms_in_the_cell": {"Ca": 10, "N": 30, "O": 27, "Si": 31}, "structure": {"method": "A learned potential's quench, last relaxed in r²SCAN+rVV10 by our DFT code.", "cubic_cell_side_angstrom": 10.778, "positions_angstrom": {"Ca": [[3.13, 7.35, 3.96], [8.38, 3.86, 2.11], [7.63, 9.25, 8.83], [1.8, 0.31, 4.33], [1.16, 4.05, 3.72], [8.69, 1.57, 9.46], [2.12, 4.6, 10.36], [0.74, 7.75, 6.02], [6.01, 4.83, 5.37], [10.42, 7.72, 9.77]], "N": [[1.93, 6.2, 7.38], [1.71, 6.88, 9.93], [9.82, 10.03, 2.42], [7.37, 5.77, 1.06], [1.24, 0.6, 8.99], [6.65, 7.64, 7.47], [4.81, 10.22, 1.22], [4.35, 1.68, 10.24], [3.34, 1.94, 4.35], [6.06, 3.05, 3.71], [2.05, 1.2, 6.71], [6.33, 0.15, 3.49], [10.05, 10.03, 10.31], [1.94, 0.66, 0.96], [5.02, 8.59, 4.35], [5.99, 7.76, 10.37], [0.34, 1.72, 3.16], [10.42, 1.76, 0.36], [9.22, 7.16, 5.84], [7.22, 6.89, 4.47], [7.44, 9.48, 5.57], [7.32, 1.47, 5.68], [4.36, 2.05, 1.84], [6.35, 5.36, 9.21], [4.65, 4.58, 0.59], [2.8, 6.45, 1.72], [6.66, 8.42, 2.14], [7.74, 4.89, 6.85], [8.98, 3.87, 9.19], [1.91, 8.88, 7.77]], "O": [[6.64, 3.22, 0.25], [3.28, 8.69, 0.0], [1.45, 3.53, 1.48], [10.22, 2.18, 7.46], [8.73, 10.71, 7.59], [5.15, 6.28, 2.88], [3.8, 0.03, 8.18], [1.06, 3.38, 8.66], [0.87, 8.25, 1.35], [9.0, 6.41, 8.46], [9.29, 5.04, 3.77], [9.67, 0.25, 4.97], [5.1, 0.08, 5.94], [3.65, 4.27, 3.12], [9.82, 7.49, 3.18], [4.05, 5.79, 5.62], [4.15, 7.19, 8.6], [1.58, 5.96, 4.81], [7.58, 10.61, 0.93], [1.19, 8.9, 3.94], [8.59, 8.22, 0.42], [6.19, 1.26, 8.17], [5.58, 10.04, 9.58], [8.42, 1.72, 3.14], [10.43, 4.81, 6.89], [4.7, 2.58, 6.59], [2.34, 3.77, 6.08]], "Si": [[2.55, 5.43, 6.07], [8.93, 6.55, 4.17], [4.86, 9.04, 10.72], [3.15, 2.36, 5.94], [6.0, 7.56, 3.46], [0.84, 2.03, 1.53], [2.49, 7.34, 8.42], [9.06, 9.82, 0.88], [2.22, 7.54, 0.61], [5.02, 2.85, 0.53], [4.04, 5.41, 2.01], [5.89, 9.91, 4.85], [5.74, 6.96, 8.73], [3.67, 0.78, 0.94], [4.95, 0.67, 9.05], [9.14, 5.81, 6.86], [7.87, 4.97, 8.53], [5.85, 1.4, 6.55], [8.39, 0.08, 6.03], [6.3, 4.92, 0.09], [6.34, 10.13, 2.0], [2.25, 10.5, 7.91], [0.99, 1.86, 7.92], [9.76, 0.75, 3.38], [0.09, 8.67, 2.76], [0.52, 0.43, 10.53], [7.46, 7.8, 6.0], [10.25, 3.72, 8.1], [7.18, 7.43, 0.83], [4.4, 2.78, 3.37], [6.97, 1.67, 3.98]]}}, "density": {"method": "The volume that VASP's r²SCAN+rVV10 gave after the learned potential's quench.", "known_error": "It was 4% from the measured density (root mean square) in 45 oxide glasses and dense films.", "g_per_cm3": 2.82}, "thermal_conductivity": {"method": "Calculated by the harmonic theory of Allen and Feldman, in r²SCAN+rVV10 without spin, by our plane-wave PAW DFT code. That relaxed the cell's atoms again at its volume, to 0.003 eV/Å, and found its force constants by perturbation theory, at 500 eV and Γ. They were interpolated to 4×4×4 wavevectors, with the long-ranged forces of the Born charges. A mode's diffusivity sums its couplings to the others by the heat flux, and we gave that sum's delta function a Gaussian's standard deviation of 1.6 meV, which is four spacings of the lower half of the modes. The modes have Bose–Einstein statistics, and the structure is frozen at every temperature. Anharmonicity, the long free paths of sound waves, any electrons' heat and a film's interfaces are left out.", "known_error": "It usually reads low, and it failed its check on films. For about 55 bulk oxide glasses at room temperature, it gave a median 0.8 of the measured value, and 0.65 to 1.1 for eight in ten. About a quarter of those were measured as diffusivities, which we multiplied by our own heat capacities. For 19 oxide and nitride films the median was 0.8 too, but that range was 0.5 to 1.6, and it predicted the changes between one laboratory's films no better than assuming none. In–Zn and In–Ga–Zn oxides read 0.45 to 0.75, and no oxide of Hf or Zr could be checked. Other temperatures are nearly unchecked, and the cold values can be much lower still, as Si₃N₄'s was at 100 K.", "cautions": ["Some of these results are doubtful; see the notes after them."], "at_300_k_w_per_m_k": 0.982, "along_x_y_and_z_at_300_k_w_per_m_k": [0.961, 1.01, 0.973], "by_temperature_w_per_m_k": {"100 K": 0.448, "150 K": 0.65, "200 K": 0.796, "250 K": 0.902, "300 K": 0.982, "400 K": 1.09, "500 K": 1.16, "600 K": 1.2}, "notes_on_the_results": {"cautions": ["In this cell, some interpolated modes away from Γ are imaginary, and are left out."]}}, "dielectric_response": {"method": "Perturbation theory in r²SCAN+rVV10 by our DFT code, on a shifted 2×2×2 mesh, with the ions' part from the harmonic modes at Γ. One soft mode can dominate that part in a cell.", "known_error": "These weren't themselves checked against measurements. In 356 oxide cells both constants were a median 2% above those of a method in VASP, whose static constant erred by about 25% against measured oxides. That one was 1.6 to 1.8 times too high for five of nine films with much La or Zr, and only 0.4 to 0.6 of the four highest measured constants, those of Nb₂O₅, SrTa₂O₆, LaLuO₃ and a bismuth borate.", "electronic_dielectric_constant": 3.29, "static_dielectric_constant": 19.3, "mean_born_charges_e": {"Ca": 2.41, "N": -2.26, "O": -1.93, "Si": 3.1}}, "run_times": ["r²SCAN+rVV10 relaxation, perturbation theory with a field and Allen–Feldman sums in our DFT code (98 atoms): 393 s on 16 vCPUs (AMD EPYC)."]}